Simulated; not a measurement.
{"formula": "LaPdAl2", "space_group": "Cmcm", "property": "surface energy and work function", "of": {"face": "(0 1 0)", "termination": "La, with 2 Al at 1.31 Å beneath it as cut"}, "method": {"name": "r²SCAN on a slab", "program": "dft", "known_error": "In our r²SCAN tests, work functions were 0.2 eV too low on average and up to 0.7 (37 faces of 16 crystals), and five elements' mean surface energies within 21% of measurement; compounds' are untested."}, "notes": ["The surface stress is rough: in our test on one face of a metal, it went from 0.8 to 1.9 N/m with the mesh and the thickness.", "The cut breaks 26.5 La–Al (3.60 Å), 6.6 La–La (3.76 Å) and 6.6 La–Pd (3.10 Å) bonds per nm², for the two new faces together.", "The slab is bare and stoichiometric. A learned potential (PET-OMat) chose its cut and starting positions, from which r²SCAN relaxed it. A reconstruction may have been missed, and no other thickness was tried."], "structure": {"cell": {"a": 4.255, "b": 11.4, "c": 7.091}, "sites": [["La", "4c", 0, 0.0551, 0.25], ["Pd", "4c", 0, 0.7832, 0.25], ["Al", "8f", 0, 0.3299, 0.0579]], "relaxed_in": "r²SCAN", "starting_structure": "a calculated one from the Alexandria database", "slab": {"atoms": 24, "thickness_A": 17.1, "surface_cell": {"a": 4.25, "b": 7.09, "gamma": 90.0}}}, "values": {"surface_energy_J_per_m2": 1.03, "work_function_eV": 2.15, "tensile_surface_stress_averaged_over_directions_N_per_m": 0.5, "outer_atoms_move_out_from_slab_middle_A": {"La": -0.2}}, "ground_state": {"method": "r²SCAN", "program": "dft", "energy_above_hull_meV_per_atom": 5, "magnetic_order": "none"}, "run_times": {"this_property": ["The learned potential PET-OMat, first guess at the structure, which DFT may not use (8 atoms): 9 s on 4 vCPUs (AMD EPYC).", "The learned potential PET-OMat, screening and relaxations of candidate slabs, 3 runs (at most 112 atoms): from 29 s (1 face) to 2.1 min (13 faces) on 16 vCPUs (Intel Xeon), summing to 3.2 min.", "r²SCAN relaxation in a fixed cell, 3 runs (cell with vacuum): from 50 s (24 atoms, 54 k-points, 5 steps) to 56 s (16 atoms, 81 k-points, 5 steps) on 16 vCPUs (Intel Xeon), summing to 2.6 min.", "r²SCAN single point, 6 runs: from 9 s (8 atoms, 1,690 k-points) to 24 s (40 atoms, 40 k-points, cell with vacuum) on 16 vCPUs (AMD EPYC), summing to 97 s.", "Together these used 2.0 vCPU-hours.", "These runs were for 3 cuts of its faces together."]}}